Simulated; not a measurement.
{"formula": "Sn3N4", "space_group": "Fd-3m", "property": "the elastic constants, and the bulk, shear and Young's moduli", "method": {"name": "small strains, starting from the crystal as relaxed in OFR2", "program": "VASP 6.6.1", "run_in": "OFR2", "as_run": ["VASP strained the relaxed crystal, in OFR2."], "in_general": "The cell is strained slightly along each independent direction, its atoms are relaxed, and the elastic constants are read from the stresses, in the ground state's own method and magnetic order. The moduli are Hill's means for a dense polycrystal at 0 K. They say how a perfect crystal gives at first, and nothing of when it yields or breaks. Our DFT code, VASP or ABINIT gives the forces and stresses, and our own scripts fit the constants to them. Outside our DFT code they also relax the atoms, and they correct VASP's stress for its cutoff."}, "notes": ["VASP strained the relaxed crystal, in OFR2."], "values": {"bulk_modulus_in_GPa": 179, "shear_modulus_in_GPa": 99, "Young's_modulus_in_GPa": 251}, "structure": {"origin_choice": 2, "cell": {"a": 9.048}, "sites": [["Sn", "8a", 0.125, 0.125, 0.125], ["Sn", "16d", 0.5, 0.5, 0.5], ["N", "32e", 0.2591, 0.2591, 0.2591]], "relaxed_in": "OFR2", "starting_structure": "a calculated one from the Materials Project"}, "notes_on_the_results": {"notes": ["Elastic constants in GPa (atoms relaxed under strains of about 1%): C₁₁ = 267, C₁₂ = 135, C₄₄ = 130.", "A polycrystal, by Hill's mean: bulk modulus 179 GPa, shear modulus 99.1 GPa, Young's modulus 251 GPa, Poisson's ratio 0.27."]}, "run_times": {"this_calculation": ["The learned potential PET-OMat, finite-difference Hessian to precondition DFT's relaxation, 2 runs (14 atoms): 9 to 10 s each on 4 vCPUs (AMD EPYC).", "VASP, OFR2 relaxation in a fixed cell for the elastic constants, 2 runs (14 atoms, 9×9×9 k-mesh, 3 steps): 8.4 to 8.8 min each on 32 vCPUs (AMD EPYC).", "Together these used 9.2 vCPU-hours."]}}